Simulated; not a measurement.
{"formula": "Ti6NbSb", "space_group": "Amm2", "property": "magnetic ground state among collinear orders", "method": {"name": "r²SCAN", "program": "dft", "known_error": "On metals with no moment on V to Ni or in an f shell in our tests, it told rightly whether a magnet has a net moment or is an antiferromagnet in 4 of 7, gave moments to 7 of 18 that have no magnetic order, and made weak magnets' moments several times too large. Its competing phases and elements may have used any of our builds. Put on one zero, their energies agreed within 0.13 meV per atom in nine of ten, but about one magnetic run in fifty ended in another state."}, "notes": ["The moments are spins alone, and a site's is that within a sphere whose radius is about 0.4 of its atom's shortest bond.", "A label such as Ti1 counts that element's sites, in the structure's order.", "The values with spin–orbit coupling rest on a further run, with no atom moved and the spins started along c. All the others leave it out.", "r²SCAN can give a metal moments that are too large, or that the real one lacks, and can choose the wrong order."], "caution": "Some of these results are doubtful; see the notes after them.", "values": {"magnetic_order": "antiferromagnetic", "kind_of_order_is_decided_in_this_method": true, "net_moment_μB_per_formula_unit": 0.0, "site_moments_μB": {"Ti1": [0.67, -0.67], "Ti2": [0.79, -0.79], "Ti3": [0.51, -0.51, 0.14, -0.14], "Ti4": [0.68, -0.68, 0.57, -0.57]}, "with_spin_orbit": {"sizes_of_spin_moments_μB": {"Ti": {"from": 0.14, "to": 0.8}}}, "without_it_on_the_same_k_points": {"sizes_of_spin_moments_μB": {"Ti": {"from": 0.14, "to": 0.8}}}, "list_of_orders": [{"order": "spins opposed in all of the Ti1–Ti3 pairs at 2.78 Å, none of the Ti1–Ti4 pairs at 2.84 Å, all of the Ti2–Ti4 pairs at 2.85 Å, half at 2.93 Å and half of the Ti1–Ti3 pairs at 3.00 Å", "energy_meV_per_magnetic_atom": -8.4}, {"order": "spins opposed in all of the Ti1–Ti3 pairs at 2.78 Å, none of the Ti1–Ti4 pairs at 2.84 Å, all of the Ti2–Ti4 pairs at 2.85 Å, none at 2.93 Å and none of the Ti1–Ti3 pairs at 3.00 Å", "energy_meV_per_magnetic_atom": -5.6}, {"order": "spins opposed in all of the Ti1–Ti3 pairs at 2.78 Å, none of the Ti1–Ti4 pairs at 2.84 Å, all of the Ti2–Ti4 pairs at 2.85 Å, all at 2.93 Å and all of the Ti1–Ti3 pairs at 3.00 Å (0.2 to 0.9 μB on Ti)", "energy_meV_per_magnetic_atom": 0}]}, "structure": {"cell": {"a": 4.508, "b": 6.71, "c": 9.391}, "sites": [["Ti", "2a", 0, 0, 0], ["Ti", "2b", 0.5, 0, 0.2249], ["Ti", "4d", 0, 0.2275, 0.245], ["Ti", "4e", 0.5, 0.241, 0.483], ["Nb", "2a", 0, 0, 0.4921], ["Sb", "2b", 0.5, 0, 0.7365]], "relaxed_in": "r²SCAN", "starting_structure": "a calculated one from the Alexandria database"}, "ground_state": {"method": "r²SCAN", "program": "dft", "energy_above_hull_meV_per_atom": 43}, "notes_on_the_results": {"notes": ["By their coarse meshes of k-points, the list's energies can be several meV off.", "Spins are parallel out to 2.73 Å, and opposed in all of the Ti1–Ti3 pairs at 2.76 Å and in none of the Ti1–Ti4 pairs at 2.85 Å.", "This is the lowest state found from 11 collinear starts. The list's distances and energies, per magnetic atom, are from rougher runs with fewer k-points, on the structure relaxed from parallel spins. The order that ends lowest has all of Ti1–Ti3 at 2.78 Å, none of Ti1–Ti4 at 2.84 Å, all of Ti2–Ti4 at 2.85 Å, half at 2.93 Å and all of Ti1–Ti3 at 3.00 Å opposed. With the two compared states relaxed and with the full k-points, this state lies 9.7 meV per magnetic atom below the state that parallel spins led to. Some spins of a parallel start turned over by themselves, so there is no relaxed parallel state to compare with. The list leaves out further states, from +22 up. The atoms that count as magnetic here are 5/6 of the Ti.", "In its magnetic order, a distortion strains the crystal by up to 0.2% and shifts atoms by up to 0.02 Å, which is averaged out in the structure that is given."]}}